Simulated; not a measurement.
{"formula": "SrS", "space_group": "Fm-3m", "property": "the gap and the moments in a hybrid functional", "method": {"name": "a hybrid functional, starting from the crystal as relaxed in r²SCAN+rVV10", "program": "dft", "settings": {"hybrid": "B3LYP"}, "run_in": "B3LYP", "as_run": ["The DFT code calculated the crystal as relaxed in r²SCAN+rVV10, with no atom moved, in B3LYP, which has 20% exact exchange at every range, with parameters fitted to molecules."], "in_general": "Bands and any moments are made self-consistent in the hybrid from the ground state's magnetic order, with atoms held and without spin–orbit coupling. The less a crystal screens, the more exact exchange it needs. In our tests against 125 nonmagnetic solids' measured gaps, HSE06 was mostly nearer where PBE0 gave under 5 eV, which averaged 0.5 too wide. PBE0 was nearer above. Beyond 6.5 eV both fell short. The DFT code gives the levels and the moments, and our own scripts find the band edges among them."}, "notes": ["The DFT code calculated the crystal as relaxed in r²SCAN+rVV10, with no atom moved, in B3LYP, which has 20% exact exchange at every range, with parameters fitted to molecules."], "structure": {"cell": {"a": 6.017}, "sites": [["Sr", "4a", 0, 0, 0], ["S", "4b", 0.5, 0.5, 0.5]], "relaxed_in": "r²SCAN+rVV10", "starting_structure": "a measured one from the Crystallography Open Database"}, "values": {"band_gap_by_B3LYP_in_eV": 3.92}, "notes_on_the_results": {"notes": ["Band gap (B3LYP): 3.92 eV, indirect, from Γ to X. The least direct gap is 4.43 eV, at X. r²SCAN+rVV10's own gap is 2.85 eV, and its least direct gap is 3.33 eV."]}, "run_times": {"this_calculation": ["B3LYP single point (2 atoms, 6×6×6 k-mesh): 3 s on 16 vCPUs (Intel Xeon)."]}}